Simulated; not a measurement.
{"formula": "AlCrGeO6", "space_group": "P4_2nm", "property": "electric field gradients and quadrupole couplings", "method": {"name": "r²SCAN+U (U = 1 eV on Cr)", "program": "dft", "known_error": "In our tests on 74 crystals, none a known magnet or with a U, 83 quadrupole couplings lay typically 10% from the measured ones, but small ones can be far off, and in four salts with nearly degenerate d orbitals Fe's Mössbauer splittings were mostly 1.6 to 3 times too large."}, "notes": ["The gradients are for atoms at rest. Vzz is the tensor's principal value of largest size. A coupling is the size of eQVzz/h, for the isotope's tabulated quadrupole moment Q (Stone, IAEA, INDC(NDS)-0833, 2021). A site's number counts its element's sites in the structure's order.", "The gradients are those of the magnetic state, whose order, uneven filling of the orbitals or slight distortion can give a site a gradient or an asymmetry that the structure's symmetry forbids. Where it makes a site's atoms differ, the largest is given. An NQR line leaves out the hyperfine field of that order, which would split it.", "The remaining notes are on the crystal's structure and ground state.", "r²SCAN+U can choose the wrong magnetic order, or give one to a crystal that really has none."], "caution": "Some of these results are doubtful; see the notes after them.", "values": {"sites": {"Al": {"Vzz_1e21_V_per_m2": -0.48, "asymmetry": 0.73, "Vzz_axis": "along c", "isotope": "27Al", "quadrupole_coupling_size_MHz": 1.71, "highest_NQR_line_MHz": 0.473}, "Cr": {"Vzz_1e21_V_per_m2": 8.12, "asymmetry": 0.32, "isotope": "53Cr", "quadrupole_coupling_size_MHz": 29.5, "highest_NQR_line_MHz": 15.0}, "Ge": {"Vzz_1e21_V_per_m2": -1.67, "asymmetry": 0.36, "isotope": "73Ge", "quadrupole_coupling_size_MHz": 7.9, "highest_NQR_line_MHz": 1.3}, "O1": {"Vzz_1e21_V_per_m2": 5.82, "asymmetry": 0.46, "isotope": "17O", "quadrupole_coupling_size_MHz": 3.6, "highest_NQR_line_MHz": 1.04}, "O2": {"Vzz_1e21_V_per_m2": -4.27, "asymmetry": 0.72, "isotope": "17O", "quadrupole_coupling_size_MHz": 2.65, "highest_NQR_line_MHz": 0.733}, "O3": {"Vzz_1e21_V_per_m2": 6.47, "asymmetry": 0.88, "isotope": "17O", "quadrupole_coupling_size_MHz": 4.0, "highest_NQR_line_MHz": 1.08}}}, "structure": {"cell": {"a": 4.382, "c": 8.584}, "sites": [["Al", "2a", 0, 0, 0], ["Cr", "2a", 0, 0, 0.3327], ["Ge", "2a", 0, 0, 0.6671], ["O", "4c", 0.1957, 0.1957, 0.1671], ["O", "4c", 0.195, 0.195, 0.4989], ["O", "4c", 0.1992, 0.1992, 0.8329]], "relaxed_in": "r²SCAN+U (U = 1 eV on Cr)", "starting_structure": "a calculated one from the Alexandria database"}, "ground_state": {"method": "r²SCAN+U", "program": "dft", "energy_above_hull_meV_per_atom": 76, "magnetic_order": "ferromagnetic"}, "notes_on_the_results": {"notes": ["By Löwdin's projections, Al's p orbital along the axis of Vzz holds 0.43 electrons, and the two across it 0.42 each on average. These counts move charge from anions to cations, so they compare only between sites with like neighbours, and to about 0.03 electron. In our tests an imbalance of under 0.2 electron followed the gradient poorly.", "At Cr, Ge, O1, O2 and O3, a coarser mesh of k-points may change the gradient by up to a quarter, or by 0.04 × 10²¹ V/m² where it is small.", "Where the asymmetry is near 1, Vzz's sign and axis say little.", "The remaining notes are on the crystal's structure and ground state.", "The electrons with a U may settle in several states, and this is the lowest that a search found in this cell.", "The crystal comes out as a metal with its U, which suits insulators: a U favours moments, and an order of charges or orbitals that would open a gap can be missed."]}, "run_times": {"this_property": ["r²SCAN+U single point with electric field gradients, 2 runs (18 atoms, spin-polarised): 38 s (512 k-points) and 67 s (1,152 k-points) on 16 vCPUs (AMD EPYC).", "r²SCAN+U single point (18 atoms, 512 k-points, spin-polarised): 39 s on 16 vCPUs (AMD EPYC).", "Together these used 38 vCPU-minutes."]}}